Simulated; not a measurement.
{"formula": "Ag2AuAsS4", "space_group": "I-4", "property": "Seebeck coefficient against doping and temperature", "of": {"carriers": "holes"}, "method": {"name": "Boltzmann equation at a constant relaxation time, on HSE06's bands with spin–orbit coupling, as our own script fitted them to its levels and r²SCAN's", "program": "The DFT code and BoltzTraP2 26.3.1", "known_error": "In our tests on 16 doped crystals with gaps under 1 eV in r²SCAN, it missed 66 measured coefficients by 20 μV/K in the median, and nine in ten by under 70."}, "notes": ["BoltzTraP2 interpolated the bands from 220 k-points that symmetry leaves distinct, and misses further points near the edges by about 2 meV.", "Each mass is that of one parabolic band with as many holes and the same conductivity or Seebeck coefficient. Those are of the holes alone, and count the undoped crystal's own among them.", "The values without an axis are for grains of all orientations side by side.", "While one sign of carrier conducts, the coefficient depends on how the relaxation time changes with energy, and not on its length. The second set of values has scattering in proportion to the density of states, which in doped crystals missed measurements by more, nearly always falling short, and sometimes had the wrong sign.", "Doping only moves the Fermi level in the static crystal's bands, which is crude at 10²¹ per cm³. Phonon drag and polarons are left out, and whether the crystal can be so doped or so heated isn't calculated.", "The remaining notes are on the crystal's structure and ground state.", "The ground state's two gaps alone don't show whether spin–orbit coupling has inverted the bands.", "r²SCAN puts Cu's and Ag's filled d levels too high, so such a compound's gap is typically 0.6 to 1.1 eV too narrow, and can close."], "caution": "Some of these results are doubtful; see the notes after them.", "structure": {"cell": {"a": 5.722, "c": 11.01}, "sites": [["Ag", "2a", 0, 0, 0], ["Ag", "2c", 0, 0.5, 0.25], ["Au", "2b", 0, 0, 0.5], ["As", "2d", 0, 0.5, 0.75], ["S", "8g", 0.2195, 0.2724, 0.6335]], "relaxed_in": "r²SCAN", "starting_structure": "a calculated one from the Alexandria database"}, "values": {"net_doping_per_cm3": [1e+18, 1e+19, 1e+20, 1e+21], "seebeck_coefficient_microvolt_per_K": {"300 K": [482, 302, 199, 112], "600 K": [711, 515, 331, 165], "900 K": [370, 574, 384, 195]}, "seebeck_coefficient_with_scattering_by_density_of_states_microvolt_per_K": {"300 K": [335, 151, 30, 47], "600 K": [498, 314, 141, 67], "900 K": [-498, 234, 232, 102]}, "seebeck_coefficient_by_axis_microvolt_per_K": {"a": {"300 K": [473, 296, 206, 116], "600 K": [715, 520, 336, 167], "900 K": [376, 575, 386, 195]}, "c": {"300 K": [500, 314, 188, 104], "600 K": [703, 507, 321, 160], "900 K": [356, 570, 380, 195]}}, "conductivity_over_relaxation_time_1e18_per_ohm_m_s": {"300 K": [0.035, 0.33, 2.6, 25], "600 K": [0.025, 0.25, 2.4, 22], "900 K": [0.031, 0.21, 2.0, 19]}, "conductivity_over_relaxation_time_by_axis_1e18_per_ohm_m_s": {"a": {"300 K": [0.036, 0.33, 2.6, 26], "600 K": [0.025, 0.25, 2.5, 23], "900 K": [0.032, 0.21, 2.1, 20]}, "c": {"300 K": [0.034, 0.33, 2.8, 23], "600 K": [0.024, 0.24, 2.3, 20], "900 K": [0.029, 0.19, 1.9, 17]}}, "undoped_seebeck_coefficient_microvolt_per_K": {"600 K": -505, "900 K": -332}, "undoped_seebeck_coefficient_with_scattering_by_density_of_states_microvolt_per_K": {"600 K": -691, "900 K": -441}, "undoped_seebeck_coefficient_by_axis_microvolt_per_K": {"a": {"600 K": -504, "900 K": -328}, "c": {"600 K": -506, "900 K": -341}}, "undoped_conductivity_over_relaxation_time_1e18_per_ohm_m_s": {"600 K": 0.0013, "900 K": 0.041}, "undoped_conductivity_over_relaxation_time_by_axis_1e18_per_ohm_m_s": {"a": {"600 K": 0.0013, "900 K": 0.042}, "c": {"600 K": 0.0012, "900 K": 0.039}}, "undoped_carriers_of_each_sign_per_cm3": {"600 K": 6900000000000000.0, "900 K": 2.6e+17}, "fermi_level_below_the_valence_band_top_eV": {"300 K": [-0.07, 0.0, 0.07, 0.18], "600 K": [-0.24, -0.12, 0.0, 0.15], "900 K": [-0.45, -0.27, -0.09, 0.11]}, "conductivity_mass_in_electron_masses": {"300 K": [0.8, 0.85, 1.1, 1.1], "600 K": [1.1, 1.1, 1.2, 1.3], "900 K": [1.4, 1.4, 1.4, 1.5]}, "seebeck_mass_in_electron_masses": {"300 K": [0.91, 1.0, 2.1, 4.1], "600 K": [2.7, 2.8, 3.0, 3.5], "900 K": [3.0, 3.0, 3.1, 3.1]}, "highest_power_factor_over_relaxation_time_1e10_W_per_m_K2_s": {"300 K": 32, "600 K": 60, "900 K": 72}, "doping_at_that_power_factor_per_cm3": {"300 K": 9e+20, "600 K": 1e+21, "900 K": 1e+21}, "seebeck_coefficient_at_that_power_factor_microvolt_per_K": {"300 K": 117, "600 K": 165, "900 K": 195}, "gap_of_these_bands_eV": 0.83}, "ground_state": {"method": "r²SCAN", "program": "dft", "energy_above_hull_meV_per_atom": 93, "magnetic_order": "none"}, "notes_on_the_results": {"notes": ["The bands are r²SCAN's, corrected by a fit to HSE06's own levels at 38 k-points. Near the edges the fit misses a point that is left out of it by about 5 meV, on average.", "The bands have a gap of 0.83 eV, against a gap of 0.17 eV in r²SCAN with spin–orbit coupling. HSE06 was made self-consistent on a thin k-mesh, which can widen a narrow gap by about 0.05 eV.", "Within 0.3 eV of their top, the valence bands have maxima at Γ (one valley), at Γ (one valley, 0.12 eV lower), at a point near k = (0.01, 0.6, 0) (4 valleys, in one spin–orbit branch, 0.13 eV lower), at the zone-boundary point k = (0.5, 0.5, 0) (2 valleys, 0.19 eV lower) and further off at other points. Here k is in the reciprocal axes of the conventional cell. Valleys with a barrier of under 15 meV between them count as one. Where the coupling parts the spins, a valley that is named for a point may lie beside it.", "The undoped crystal's own electrons and holes change the coefficient by 10 μV/K or more up to 10¹⁸ per cm³ at 900 K, and the second set's often at heavier doping and lower temperature too. Those values hang on the gap, and on giving electrons and holes the same relaxation time.", "The undoped values hang on the gap, and the coefficient above all on the assumption that electrons and holes have the same relaxation time. At 600 K they hold only for a perfect crystal, since a real one's defects can outnumber so few carriers. At 300 K the gap is too wide for the sums to give them.", "The highest power factor is sought among the dopings of 10¹⁷ to 10²¹ per cm³ that give the coefficient the carriers' own sign, and leave the Fermi level within 0.5 eV of the gap. At 600 and 900 K it is still rising at one of those limits."]}, "run_times": {"this_property": ["r²SCAN+SOC single point with band energies, 6 runs (8 atoms, 5×5×5 k-mesh): from 11 s (bands at 6 k-points) to 41 s (bands at 133 k-points) on 16 vCPUs (Intel Xeon), summing to 2.2 min.", "Gaussian-process model of a hybrid's correction to the bands, 3 runs: 1 to 2 s each on 4 vCPUs (Intel Xeon), summing to 4 s.", "HSE06+SOC single point with band energies, 2 runs (8 atoms, 3×3×3 k-mesh, light settings): 82 s (bands at 14 k-points) and 2.5 min (bands at 18 k-points) on 16 vCPUs (Intel Xeon).", "BoltzTraP2, band interpolation and Boltzmann transport (8 atoms, 10 bands, 220 irreducible k-points): 11 s on 4 vCPUs (Intel Xeon).", "BoltzTraP2, band interpolation and search for valleys (8 atoms, 10 bands, 220 irreducible k-points): 11 s on 4 vCPUs (Intel Xeon).", "Together these used 1.7 vCPU-hours."]}}